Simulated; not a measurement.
{"formula": "Y2IrAuC", "space_group": "P4/mmm", "property": "Mössbauer parameters", "of": {"nucleus": "197Au"}, "method": {"name": "r²SCAN", "program": "dft", "known_error": "Those of linear gold(I) were 11 to 38% too small, and those of square-planar gold(III) up to 1.9 mm/s off, most of all where the measured one is near zero."}, "notes": ["Spin–orbit coupling is left out, which can move the gradients at and beside Ir and Au. In our tests it moved some heavy elements' by next to nothing, and Bi's in Bi₂Se₃ by over half.", "The line was fitted to shifts from −1.47 to +2.45 mm/s, so one outside that range may be further off."], "values": {"sites": {"Au": {"isomer_shift_mm_per_s": null, "quadrupole_splitting_mm_per_s": -0.99, "Vzz_1e21_V_per_m2": -9.34, "asymmetry": 0, "Vzz_axis": "along c"}}}, "structure": {"cell": {"a": 5.007, "c": 3.836}, "sites": [["Y", "2e", 0, 0.5, 0.5], ["Ir", "1a", 0, 0, 0], ["Au", "1c", 0.5, 0.5, 0], ["C", "1b", 0, 0, 0.5]], "relaxed_in": "r²SCAN", "starting_structure": "a calculated one from the Open Quantum Materials Database"}, "ground_state": {"method": "r²SCAN", "program": "dft", "energy_above_hull_meV_per_atom": 0, "magnetic_order": "none"}, "notes_on_the_results": {"notes": ["The parameters are for atoms at rest. Velocities are for the γ ray of 77.3 keV. The splitting has the sign of eQVzz, for the ground level's tabulated quadrupole moment Q of +547 mb (Stone, IAEA, INDC(NDS)-0833, 2021).", "At Au the isomer shift comes out as +5.39 mm/s.", "By Löwdin's projections in the DFT code, Au's d orbitals hold 9.65 electrons, and dxy + dx²−y² − (dxz + dyz)/2 − dz² is +0.03, with z along the axis of Vzz. These counts move charge from anions to cations, so they compare only between sites with like neighbours, and to about 0.03 electron. A positive imbalance makes Vzz more positive, but uneven p orbitals, which aren't counted, often outweigh it.", "The isomer shift is against a source in Pt, from the density at the nucleus by a straight line that is fitted to the measured shifts of 12 sites. It misses those by nearly a fifth of their range, so the shift isn't given as a value."]}, "run_times": {"this_property": ["r²SCAN single point with electric field gradients (5 atoms, 3,840 k-points): 52 s on 4 vCPUs (Intel Xeon).", "r²SCAN single point with electric field gradients on a coarser k-mesh as a check (5 atoms, 1,944 k-points): 14 s on 4 vCPUs (Intel Xeon).", "r²SCAN single point (5 atoms, 882 k-points): 12 s on 4 vCPUs (AMD EPYC).", "Together these used 5.2 vCPU-minutes."]}}